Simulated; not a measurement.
{"formula": "Mn2RhS4", "space_group": "P4_122", "property": "effective masses", "method": {"name": "r²SCAN without spin–orbit coupling or phonons, as the bare bands' conductivity masses, averaged over each edge's carriers at 300 K", "program": "The DFT code and BoltzTraP2 26.3.1", "known_error": "We have no test on magnets or on bands as narrow as its holes', whose masses depend strongly on the functional, and whose real carriers often hop as small polarons."}, "notes": ["A carrier's mass is the harmonic mean over directions.", "The distance to the next band is the least at one k-point, among the states within 0.1 eV of the edge.", "The moments are held in their order, which a real crystal may have lost at 300 K. Another order, even of nearly the same energy, can halve or double a heavy mass.", "The remaining notes are on the crystal's structure and ground state.", "r²SCAN can choose the wrong magnetic order, or give one to a crystal that really has none."], "caution": "Some of these results are doubtful; see the notes after them.", "structure": {"cell": {"a": 7.167, "c": 9.957}, "sites": [["Mn", "4a", 0, 0.2474, 0], ["Mn", "4c", 0.2566, 0.2566, 0.375], ["Rh", "4b", 0.5, 0.2485, 0], ["S", "8d", 0.0177, 0.2577, 0.7586], ["S", "8d", 0.2579, 0.4747, 0.9876]], "relaxed_in": "r²SCAN", "starting_structure": "a calculated one from the Alexandria database"}, "values": {"electron_mass_mₑ": 1.4, "electron_masses_by_direction_mₑ": {"in the ab plane": 1.5, "along c": 1.2}, "electron_density_of_states_mass_mₑ": 1.7, "effective_density_of_conduction_states_at_300_K_per_cm3": 5.7e+19, "distance_to_the_next_conduction_band_of_its_spin_eV": 0.0, "hole_mass_mₑ": 5.8, "hole_masses_by_direction_mₑ": {"in the ab plane": 4.8, "along c": 9.9}, "hole_density_of_states_mass_mₑ": 12, "effective_density_of_valence_states_at_300_K_per_cm3": 9.8e+20, "distance_to_the_next_valence_band_of_its_spin_eV": 0.0}, "ground_state": {"method": "r²SCAN", "program": "dft", "energy_above_hull_meV_per_atom": 30, "magnetic_order": "antiferromagnetic", "kind_of_order_is_decided_in_this_method": false}, "notes_on_the_results": {"notes": ["The gap of these bands, 0.32 eV, is well under HSE06's, 1.03, but HSE06 can overstate the gaps of such compounds, so either may be the nearer.", "The real crystal may be a metal, without these band edges.", "The magnetic cell is twice as large as the crystal's primitive cell. That folds the bands, so the next band can be the same one, brought from another wavevector.", "The remaining notes are on the crystal's structure and ground state.", "The magnetic order is undecided, since the lowest states are too close to rank with confidence.", "In its magnetic order, a distortion shifts atoms by up to 0.10 Å, which is averaged out in the structure that is given.", "Without a U, the gap in r²SCAN of a compound with moments on an open d shell can be several times too narrow."]}, "run_times": {"this_property": ["r²SCAN single point with band energies, 10 runs (56 atoms, 96 k-points, spin-polarised): from 58 s (bands at 2 k-points) to 15 min (bands at 160 k-points) on 16 vCPUs, summing to 64 min.", "BoltzTraP2, band interpolation and Boltzmann transport (56 atoms, 24 bands, 339 irreducible k-points): 9 s on 4 vCPUs (AMD EPYC).", "Together these used 17 vCPU-hours."]}}